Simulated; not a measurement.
{"formula": "HgCd3Te4", "space_group": "P-43m", "property": "orbital make-up of the electronic states", "method": {"name": "r²SCAN+rVV10, with Löwdin's projections of the states", "program": "our DFT code", "known_error": "In our tests on 61 crystals, our DFT code and VASP agreed within 0.05 eV on a centre and 1 point on a share nine times in ten, but another choice of orbitals often changes a share by 10 to 60% of itself, and typically moves a centre by 0.1 eV, or by 0.3 for an early metal's d and 0.7 for a metal's p."}, "notes": ["Our DFT code projects the states on free atoms' orbitals, made orthogonal by Löwdin's method, and our own script averages over energy, so counts and shares are approximate.", "A shell's centre is the mean energy of the middle 80% of its filled states, over all its element's atoms, and its marks are the means around their 10% and 90% points. Its count includes its share of the bonds, so a formally empty shell has one too.", "In our tests against measurement (in arXiv:1505.05245 and arXiv:2007.11150), r²SCAN put the d states of Zn and Cd 1.6 to 3.2 eV too high.", "Energies are from the valence-band top, and states are counted down to −17 eV. A shell may have gaps between its marks, so its centre is a mean and needn't be a level. Weight in a distant band can pull a mark far out, and the centre too.", "The shares of the highest filled and the lowest empty state are means over any states that are degenerate with them. Those within 0.3 eV can differ, since a flatter band nearby can outweigh that state.", "These states are calculated without spin–orbit coupling, which would split Hg 5d and Te 5p, and could mix or swap the make-up of the band edges.", "The remaining notes are on the crystal's structure and ground state.", "The ground state's two gaps alone don't show whether spin–orbit coupling has inverted the bands.", "Without spin–orbit coupling, a narrow gap in r²SCAN+rVV10 of a compound of Sb, Te, Hg or Tl can be too wide as well as too narrow.", "With spin–orbit coupling a gap in r²SCAN+rVV10 is usually too narrow, unless the bands are inverted, so it needn't be nearer the real one than the gap without."], "caution": "Some of these results are doubtful; see the notes after them.", "structure": {"cell": {"a": 6.519}, "sites": [["Hg", "1a", 0, 0, 0], ["Cd", "3c", 0, 0.5, 0.5], ["Te", "4e", 0.2506, 0.2506, 0.2506]], "relaxed_in": "r²SCAN+rVV10", "starting_structure": "an ordered model of a disordered alloy, made by putting other elements into a structure from the Materials Project or the Crystallography Open Database and relaxing it with the learned potential PET-OMat"}, "values": {"filled_shells": {"Hg 5d": {"electrons_per_atom": 10.0, "centre_eV": -6.69, "lower_mark_eV": -6.9, "upper_mark_eV": -6.2}, "Cd 4d": {"electrons_per_atom": 10.0, "centre_eV": -8.41, "lower_mark_eV": -8.6, "upper_mark_eV": -8.1}, "Te 5s": {"electrons_per_atom": 1.9, "centre_eV": -10.94, "lower_mark_eV": -11.4, "upper_mark_eV": -7.3}, "Te 5p": {"electrons_per_atom": 5.0, "centre_eV": -2.09, "lower_mark_eV": -4.8, "upper_mark_eV": -0.7}}, "shares_within_0.3_eV_of_the_valence_band_top_percent": {"Te 5p": 91, "Cd 4d": 3, "Hg 5d": 3, "the rest": 3}, "shares_within_0.3_eV_of_the_conduction_band_bottom_percent": {"Te 5s": 22, "Te 5p": 15, "the rest": 62}, "shares_of_the_highest_filled_state_percent": {"Te 5p": 92, "Cd 4d": 3, "Hg 5d": 3, "the rest": 2}, "shares_of_the_lowest_empty_state_percent": {"Te 5s": 27, "Te 5p": 4, "the rest": 69}}, "ground_state": {"method": "r²SCAN+rVV10", "program": "our DFT code", "energy_above_hull_meV_per_atom": 4, "magnetic_order": "none"}, "notes_on_the_results": {"notes": ["At the conduction-band bottom the band is so light that few k-points lie near it, so the shares within 0.3 eV of it may be off by 10 points.", "The rest of the states lies in shells that aren't named, such as most elements' outer s, or in no orbital, as between the atoms. At the conduction-band bottom it is so large that the named shells are a poor description. Most metals' empty p shells aren't projected on, so their neighbours' counts and shares take in part of that weight."]}, "run_times": {"this_property": ["Our DFT code, r²SCAN+rVV10 single point with density of states (8 atoms, 5×5×5 k-mesh, 9×9×9 k-mesh for the density of states): 9 s on 16 vCPUs (AMD EPYC)."]}}